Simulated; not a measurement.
{"formula": "Ba2ZnSn2", "space_group": "C2/m", "property": "relaxed structure and formation energy", "method": {"name": "r²SCAN", "program": "dft", "known_error": "On alloys and other crystals with few anions or none in our tests, it missed measured formation enthalpies by 0.05 eV per atom and volumes by 1.5% on average. Its competing phases and elements may have used any of our builds. Put on one zero, their energies agreed within 0.13 meV per atom in nine of ten, but about one magnetic run in fifty ended in another state."}, "notes": ["The values with spin–orbit coupling rest on a further run, with no atom moved. All the others leave it out.", "The hull is built from a list of measured and predicted phases of these elements, in the same method. Most of those were relaxed by a learned potential and then loosely by DFT, which in a few left the potential's cell as it was.", "The states at the Fermi level are averaged over about 0.1 eV.", "A label such as Ba1 counts that element's sites, in the structure's order.", "The formation energy is relative to bcc Ba, hcp Zn and grey Sn.", "Our list of phases has no other structure of this formula, so none was compared.", "r²SCAN puts grey tin, the reference for Sn, about 0.1 eV per atom too far below white tin, the metal (against the real difference in Mehl et al., arXiv:2010.07168). So a metal's formation energy can be about 0.1 eV too high for each Sn atom, as our fit to measured intermetallics also finds, with a wide scatter. That changes its energy above the hull only where elemental Sn is a competing phase."], "values": {"formation_energy_eV_per_atom": -0.669, "energy_above_hull_meV_per_atom": 51, "cohesive_energy_eV_per_atom": 3.08, "band_gap_eV": 0.0, "states_at_fermi_level_per_eV_per_atom": 0.05, "unenhanced_sommerfeld_coefficient_mJ_per_K2_per_mol_of_atoms": 0.12, "density_g_per_cm3": 5.76, "volume_Å3_per_atom": 33.27, "magnetic_order": "none", "formation_energy_with_spin_orbit_eV_per_atom": -0.67, "band_gap_with_spin_orbit_eV": 0.0, "states_at_fermi_level_with_spin_orbit_per_eV_per_atom": 0.05, "dimensions_of_bonding": 3, "is_polar": false, "nearest_neighbours_Å": {"Zn–Sn": 2.82, "Ba–Sn": 3.5, "Ba–Zn": 3.5}, "neighbours": {"Ba1": "4 Zn (2 at 3.50, 1 at 3.57 and 1 at 3.69 Å), 7 Sn at 3.50 to 3.87 Å and 4 Ba (1 at 4.21, 1 at 4.25 and 2 at 4.37 Å)", "Ba2": "6 Sn at 3.55 to 3.63 Å, 2 Zn at 3.87 Å and 6 Ba at 3.91 to 4.47 Å", "Zn": "4 Sn (1 at 2.82, 1 at 2.96 and 2 at 2.99 Å) and 6 Ba at 3.50 to 3.87 Å", "Sn1": "3 Zn (1 at 2.96 and 2 at 2.99 Å), 1 Sn at 3.05 Å and 6 Ba at 3.50 to 3.87 Å", "Sn2": "1 Zn at 2.82 Å, 1 Sn at 3.03 Å (Zn–Sn–Sn 120°) and 7 Ba at 3.55 to 3.63 Å"}, "lowest_mixture_of_other_formulas": [{"formula": "BaZnSn", "space_group": "P6_3/mmc", "share_of_atoms": 0.6, "formation_energy_eV_per_atom": -0.636, "structure_is_from": "the Materials Project"}, {"formula": "BaSn", "space_group": "Cmcm", "share_of_atoms": 0.4, "formation_energy_eV_per_atom": -0.846, "structure_is_from": "the Materials Project"}], "energy_above_that_mixture_meV_per_atom": 51}, "structure": {"cell": {"a": 12.018, "b": 5.205, "c": 12.252, "beta": 119.75}, "sites": [["Ba", "4i", 0.0129, 0, 0.3334], ["Ba", "4i", 0.1863, 0, 0.1072], ["Zn", "4i", 0.2821, 0, 0.6448], ["Sn", "4i", 0.3553, 0, 0.4474], ["Sn", "4i", 0.4917, 0, 0.1194]], "relaxed_in": "r²SCAN", "before_relaxation": {"source": "a guess, made by putting other elements into a known structure and scaling its cell", "space_group": "C2/m", "cell": {"a": 12.082, "b": 5.183, "c": 12.266, "beta": 118.78}, "sites": [["Ba", "4i", 0.0213, 0, 0.334], ["Ba", "4i", 0.1849, 0, 0.1088], ["Zn", "4i", 0.271, 0, 0.6652], ["Sn", "4i", 0.3567, 0, 0.4527], ["Sn", "4i", 0.4766, 0, 0.1121]]}}, "notes_on_the_results": {"notes": ["DFT reaches this structure both by itself and after a learned potential has taken the relaxation's first steps. No distortion of lower symmetry was looked for, except any that an order of spins or orbitals brings, so the crystal may be unstable against one.", "No moments survive from a start with parallel spins.", "It has no gap, as the valence and conduction bands overlap, by at least 0.46 eV.", "With spin–orbit coupling it has no gap, as the valence and conduction bands overlap by at least 0.45 eV. Without it there is none, as they overlap by at least 0.46 eV. The two overlaps come from different k-points, so a change in them needn't all be the coupling's."]}, "run_times": {"relaxation_and_ground_state": ["The learned potential PET-MAD, first guess at the structure, which DFT may not use (10 atoms): 15 s on 4 vCPUs (AMD EPYC).", "r²SCAN single point, 3 runs (10 atoms): from 14 s (120 k-points, light settings) to 17 s (30 k-points, spin-polarised) on 4 vCPUs (AMD EPYC), summing to 47 s.", "r²SCAN single point, 2 runs (10 atoms): 11 s (288 k-points) and 12 s (120 k-points, spin-polarised, light settings) on 16 vCPUs (AMD EPYC).", "r²SCAN relaxation, 2 runs (10 atoms): 9 s (60 k-points, 7 steps) and 13 s (128 k-points, 5 steps) on 16 vCPUs (AMD EPYC).", "r²SCAN single point with band energies (10 atoms, 128 k-points, bands at 225 k-points): 21 s on 16 vCPUs (AMD EPYC).", "r²SCAN single point with band energies, 2 runs (10 atoms, 128 k-points, bands at 10 k-points): 22 s each on 4 vCPUs (AMD EPYC).", "r²SCAN single point with density of states (10 atoms, 64 k-points, 512-point k-mesh for the density of states): 12 s on 16 vCPUs (AMD EPYC).", "r²SCAN+SOC single point with density of states (10 atoms, 64 k-points, 512-point k-mesh for the density of states): 47 s on 16 vCPUs (AMD EPYC).", "r²SCAN+SOC single point with band energies (10 atoms, 64 k-points, bands at 12 k-points): 12 s on 16 vCPUs (AMD EPYC).", "Together these used 44 vCPU-minutes."]}}